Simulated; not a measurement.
{"formula": "FeMo3S4", "space_group": "P-1", "property": "magnetocrystalline anisotropy and orbital moments", "method": {"name": "r²SCAN with spin–orbit coupling, by second variation with a local stand-in for r²SCAN's exchange–correlation kernel in the spins' response", "program": "dft", "known_error": "On insulators with first-row d³ or high-spin d⁵ ions in our tests, it missed the measured anisotropy by up to 0.35 meV per magnetic atom."}, "notes": ["Orbital moments are means over a site's atoms, within atomic spheres, in second variation, and positive where parallel to the atom's spin.", "The finest k-mesh has 256 points, with 288 empty bands and a smearing of 0.05 eV.", "The anisotropy is for 0 K, and includes the dipolar energy. We haven't tested the orbital moments against measurements.", "An element's sites are numbered as they come in the structure.", "The remaining notes are on the crystal's structure and ground state.", "r²SCAN's large moments can open a gap in a chalcogenide or pnictide of Fe, Co or Ni that is really a metal, as FeSe is, though a real gap may also be over twice as wide.", "r²SCAN can choose the wrong magnetic order, or give one to a crystal that really has none.", "r²SCAN puts the magnetic metals Cr, Fe and Co too low in energy beside many of their compounds, so this crystal's energy above the hull may be too high."], "structure": {"cell": {"a": 6.486, "b": 6.517, "c": 6.527, "alpha": 98.12, "beta": 91.66, "gamma": 95.43}, "sites": [["Fe", "2i", -0.0119, 0.1486, 0.4102], ["Mo", "2i", 0.2256, 0.4107, 0.0476], ["Mo", "2i", 0.4163, 0.5376, 0.728], ["Mo", "2i", 0.4558, 0.7765, 0.0989], ["S", "2i", 0.1394, 0.7223, 0.8885], ["S", "2i", 0.2042, 0.187, 0.7122], ["S", "2i", 0.2658, 0.6397, 0.3819], ["S", "2i", 0.3608, 0.1401, 0.2262]], "relaxed_in": "r²SCAN", "starting_structure": "a measured one from the Crystallography Open Database"}, "values": {"anisotropy_constant_MJ_per_m3": 0.025, "anisotropy_energy_meV_per_magnetic_atom": 0.021, "easy_axis": "[0.25 0.49 1]", "hard_axis": "[0.05 1 −0.36]", "direction_is_clear_of_the_known_error": false, "orbital_moments_μB": {"spins along [0.25 0.49 1]": {"Fe": 0.058}, "spins along [1 −0.05 −0.17]": {"Fe": 0.054}}}, "ground_state": {"method": "r²SCAN", "program": "dft", "energy_above_hull_meV_per_atom": 23, "magnetic_order": "antiferromagnetic"}, "notes_on_the_results": {"notes": ["In the calculated order, spins are parallel out to 2.42 Å, and opposed in all of the Fe–Fe pairs at 4.55 Å and in none at 5.44 Å. The real crystal's pattern can be another.", "Spin–orbit coupling is added to the collinear state by second variation. In r²SCAN the spin moments within atomic spheres are Fe ±3.28, Mo1 ±0.04, Mo2 ±0.05, S2 ±0.06, S3 ±0.03 μB. Without spin–orbit coupling, and on a rough k-mesh, the gap is about 0.5 eV.", "The easiest direction comes out as [0.25 0.49 1]. Spins along [1 −0.05 −0.17] cost 0.021 meV per magnetic atom more, and along [0.05 1 −0.36], the hardest, 0.508. The barrier between the first two is K = 0.025 MJ/m³. K is less than semilocal functionals usually miss by in an insulator, so which direction is easier isn't settled.", "In meV per magnetic atom, the energy along [1 −0.05 −0.17] less that along [0.25 0.49 1] is made of +0.0227 from spin–orbit coupling in second variation and −0.0015 from the dipolar fields of every atom's moment, an anion's too (without a sample's shape). Half the change in each element's spin–orbit energy is Fe +0.0328, Mo −0.0036, S −0.0064. That splits what two elements cause together equally between them, and would add up to the first part if second order were exact."]}, "run_times": {"this_property": ["r²SCAN single point with force-theorem magnetic anisotropy, 2 runs (32 atoms, 32 k-points, spin-polarised): 3.1 min and 14 min (256-point k-mesh for the non-self-consistent bands) on 16 vCPUs (Intel Xeon).", "pymatgen, Ewald sums of magnetic dipoles: 2 s on 4 vCPUs (AMD EPYC).", "Together these used 4.6 vCPU-hours."]}}